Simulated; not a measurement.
{"formula": "RuIrF6", "space_group": "R-3", "property": "refractive index and optical absorption", "method": {"name": "r²SCAN by independent particles, moved to HSE06's gap, without excitons, local fields, phonons or spin–orbit coupling", "program": "dft", "known_error": "We have no test on magnets, and in our tests on 54 other crystals with direct gaps over 1.2 eV, it missed the refractive index measured below the gap by 3% on average."}, "notes": ["Spin–orbit coupling, which is left out, may change the gap and this spectrum.", "The onsets share the error of HSE06's gap. In our one test on a magnet of a 4d or 5d metal HSE06's gap was about 2 eV wider than the measured one, and in 44 magnetic insulators of 3d metals it missed by 0.7 eV on average.", "Coordinates of k are in the reciprocal axes of the conventional cell.", "The remaining notes are on the crystal's structure and ground state.", "The magnetic orders were compared without spin–orbit coupling, which is strong on Ru, and can change which is lowest.", "r²SCAN can choose the wrong magnetic order, or give one to a crystal that really has none."], "caution": "Some of these results are doubtful; see the notes after them.", "structure": {"cell": {"a": 4.968, "c": 13.674}, "sites": [["Ru", "3a", 0, 0, 0], ["Ir", "3b", 0, 0, 0.5], ["F", "18f", 0.0036, 0.3388, 0.7511]], "relaxed_in": "r²SCAN", "starting_structure": "a calculated one from the Alexandria database"}, "values": {"refractive_index_at_long_wavelengths": 2.1, "electronic_permittivity": 4.42, "refractive_index_at_589_nm": 2.34, "refractive_index_at_589_nm_by_polarisation": {"across c": 2.31, "along c": 2.39}, "birefringence_at_long_wavelengths": 0.057, "birefringence_at_589_nm": 0.076, "abbe_number": null, "onset_of_direct_absorption_at_1_per_μm_eV": 2.49, "onset_above_band_gap_eV": 0.04, "onset_of_direct_absorption_at_10_per_μm_eV": 2.51, "direct_absorption_at_589_nm_per_μm": 0, "efficiency_of_an_ideal_solar_cell_0.5_μm_thick_by_direct_absorption_percent": 12.2}, "ground_state": {"method": "r²SCAN", "program": "dft", "energy_above_hull_meV_per_atom": 20, "magnetic_order": "ferromagnetic", "kind_of_order_is_decided_in_this_method": false}, "notes_on_the_results": {"notes": ["Every transition is moved up by 1.72 eV, which makes the least direct gap 2.49 eV, as in HSE06. The band gap in HSE06 is 2.46 eV, and without phonons nothing is absorbed between the two.", "The transition across r²SCAN's least direct gap, at a point near k = (0.18, 0.42, 0.58), is weak: its Kane energy 2|p|²/m is 0.02 eV, as a mean over polarisations (0.02 across c and 0.01 along c). No transition at that point up to 3.0 eV higher has a mean Kane energy of 1 eV. But absorption is strong just above that gap, so the transition across the least direct gap doesn't describe the edge.", "Up to 9 eV, the mean ε₂, smoothed, has peaks of 2.8 at 2.6 eV, 3.7 at 3.3 eV, 5.6 at 4.1 eV and 0.95 at 7.2 eV.", "The mean index rises by 0.7072 from 656 to 486 nm, for an Abbe number of 1.9, which doesn't count, since the crystal absorbs at or near those wavelengths.", "Sunlight (AM1.5G) offers 6.7 mA/cm² above the band gap of 2.46 eV, of which a film 500 nm thick on a mirror, with no reflection at its front, absorbs 6.1. With only the radiative loss of a perfect absorber with that gap, a film's efficiency would be 12.2%. That is as uncertain as the absorption near the edge.", "The shift exceeds the gap that it corrects, so the strength of the absorption near the edge is uncertain. Where that absorption is strong, the index is uncertain too, even at long wavelengths. In a magnet one shift for all transitions is crude, and those within an ion's own shell, which colour many such crystals, are missing. If p, d or f levels of Ir form a band edge, spin–orbit coupling mixes them, which can brighten a weak or forbidden transition, though not one that parity forbids.", "The remaining notes are on the crystal's structure and ground state.", "The magnetic order is undecided, since the lowest states are too close to rank with confidence.", "Without a U, the gap in r²SCAN of a compound with moments on an open d shell can be several times too narrow."]}, "run_times": {"this_property": ["HSE06 single point with band energies (8 atoms, 81 k-points, bands at 5 k-points, spin-polarised): 23 s on 16 vCPUs (AMD EPYC).", "r²SCAN single point with independent-particle optics, 2 runs (8 atoms, 432 k-points, spin-polarised): 39 s (1 k-point for the optics, 21 empty bands) and 5.9 min (33 empty bands) on 4 vCPUs (AMD EPYC).", "Together these used 32 vCPU-minutes."]}}